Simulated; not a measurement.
{"formula": "MgSiP2", "space_group": "I-42d", "property": "an insulator's optical gap, which is its quasiparticle gap less the exciton's binding", "method": {"name": "G₀W₀ with the Wannier–Mott model, starting from the crystal as relaxed in r²SCAN", "program": "dft", "as_run": ["Optical gap by G₀W₀, with the Wannier–Mott model in place of the Bethe–Salpeter equation, in the DFT code, from r²SCAN's states on its structure from r²SCAN. Spin–orbit coupling, phonons and the ions' screening are left out."], "by_quantity": ["optical gap: G₀W₀ and the Wannier–Mott model, for the lowest exciton, which may be dark or indirect; with the binding by the Wannier–Mott model"], "in_general": "The lowest singlet exciton's binding energy is taken off G₀W₀'s gap from r²SCAN, which copper can make 1 eV too low. Spin–orbit coupling, phonons and the ions' screening are left out. The result missed 45 measured optical gaps above 3 eV by 0.4 eV on average, against HSE06's 0.8. It was 0.3 eV too high in d⁰ and f⁰ oxides under 5 eV, probably partly because our basis is incomplete, and averaged 0.3 too low above 5 eV. The DFT code calculates the quasiparticle levels and solves the equation. Our own scripts extrapolate both in k-points and basis, subtract the binding from the gap, and use the Wannier–Mott formula for an exciton that is too wide.", "caveats": ["No parameter was fitted to measurement, but r²SCAN is G₀W₀'s usual start here because it came nearest to measured gaps in tests, which may have included this crystal."]}, "notes": ["Optical gap by G₀W₀, with the Wannier–Mott model in place of the Bethe–Salpeter equation, in the DFT code, from r²SCAN's states on its structure from r²SCAN. Spin–orbit coupling, phonons and the ions' screening are left out."], "structure": {"cell": {"a": 5.721, "c": 10.195}, "sites": [["Mg", "4a", 0, 0, 0], ["Si", "4b", 0, 0, 0.5], ["P", "8d", 0.2927, 0.25, 0.125]], "relaxed_in": "r²SCAN", "starting_structure": "a calculated one from the Open Quantum Materials Database"}, "values": {"optical_gap_by_G₀W₀_and_the_Wannier–Mott_model_in_eV": "2.3 (with the binding by the Wannier–Mott model)", "energy_of_the_lowest_direct_exciton_by_G₀W₀_and_the_Wannier–Mott_model_in_eV": 2.3, "excess_of_the_least_direct_gap_over_the_band_gap_by_G₀W₀_before_the_exciton_in_eV": 0, "binding_energy_of_the_exciton_that_the_optical_gap_counts_in_eV": "0.04 (by the Wannier–Mott model)", "band_gap_by_G₀W₀_before_the_exciton_in_eV": 2.34, "is_found_to_have_a_dark_or_weak_lowest_exciton_with_no_bright_line_within_0.4_eV_(counted_as_no_if_its_brightness_isn't_calculated)": false}, "notes_on_the_results": {"notes": ["Band gap by G₀W₀: 2.34 eV, direct, at Γ.", "The bands' curvature at r²SCAN's least direct gap suggests an exciton with a radius of 23 Å, too wide for the equation's k-meshes, so the equation wasn't tried. The Wannier–Mott model stands in, with r²SCAN's masses and an electronic permittivity of 7.72 by perturbation theory. It gives a binding energy of 0.04 eV. The exciton's brightness isn't calculated.", "Optical gap: 2.30 eV, with a numerical error of about 0.08 eV."], "on_the_method": {"caveats": ["The bands' curvature at r²SCAN's least direct gap suggests an exciton with a radius of 23 Å, too wide for the equation's k-meshes, so the equation wasn't tried. The Wannier–Mott model stands in, with r²SCAN's masses and an electronic permittivity of 7.72 by perturbation theory. It gives a binding energy of 0.04 eV."], "uncertainty_of_the_calculation": {"optical gap": "0.08 eV"}}}, "run_times": {"this_calculation": ["G₀W₀@r²SCAN quasiparticle energies with their ground state, 6 runs (8 atoms): from 19 s (4 k-points, 403 bands, 100 eV screening cutoff) to 6.6 min (4 k-points, 1,612 bands, 260 eV screening cutoff) on 4 vCPUs (Intel Xeon), summing to 12 min.", "r²SCAN single point with band energies, 2 runs (8 atoms): 7 s (75 k-points, bands at 6 k-points) and 27 s (245 k-points, bands at 53 k-points) on 4 vCPUs (Intel Xeon).", "r²SCAN DFPT permittivity and Born charges with their ground state (8 atoms, 147 k-points, 256-point k-mesh for the field's response in a reduced basis, 2,560-point k-mesh for the sum of the electric susceptibility): 81 s on 16 vCPUs (Intel Xeon).", "Together these used 72 vCPU-minutes."]}}